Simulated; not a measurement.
{"formula": "NiPdCuSn", "space_group": "F-43m", "property": "relaxed structure and formation energy", "method": {"name": "r²SCAN", "program": "dft", "known_error": "On alloys and other crystals with few anions or none in our tests, it missed measured formation enthalpies by 0.05 eV per atom and volumes by 1.5% on average. Its competing phases and elements may have used any of our builds. Put on one zero, their energies agreed within 0.13 meV per atom in nine of ten, but about one magnetic run in fifty ended in another state."}, "notes": ["A learned potential took the relaxation's first steps, and DFT finished it. No distortion of lower symmetry was looked for, except any that an order of spins or orbitals brings, so the crystal may be unstable against one.", "The values with spin–orbit coupling rest on a further run, with no atom moved. All the others leave it out.", "The hull is built from a list of measured and predicted phases of these elements, in the same method. Most of those were relaxed by a learned potential and then loosely by DFT, which in a few left the potential's cell as it was.", "In our tests the cohesive energies of 22 transition metals missed by 0.4 eV per atom on average, and a compound carries its elements' errors in proportion.", "The states at the Fermi level are averaged over about 0.1 eV.", "Our list of phases has no other structure of this formula, so none was compared.", "r²SCAN puts grey tin, the reference for Sn, about 0.1 eV per atom too far below white tin, the metal (against the real difference in Mehl et al., arXiv:2010.07168). So a metal's formation energy can be about 0.1 eV too high for each Sn atom, as our fit to measured intermetallics also finds, with a wide scatter. That changes its energy above the hull only where elemental Sn is a competing phase."], "values": {"formation_energy_eV_per_atom": -0.196, "energy_above_hull_meV_per_atom": 69, "cohesive_energy_eV_per_atom": 4.17, "band_gap_eV": 0.0, "states_at_fermi_level_per_eV_per_atom": 0.44, "unenhanced_sommerfeld_coefficient_mJ_per_K2_per_mol_of_atoms": 1.05, "density_g_per_cm3": 10.11, "volume_Å3_per_atom": 14.27, "magnetic_order": "none", "formation_energy_with_spin_orbit_eV_per_atom": -0.193, "band_gap_with_spin_orbit_eV": 0.0, "states_at_fermi_level_with_spin_orbit_per_eV_per_atom": 0.45, "dimensions_of_bonding": 3, "is_polar": false, "nearest_neighbours_Å": {"Ni–Cu": 2.65, "Ni–Sn": 2.65, "Pd–Cu": 2.65}, "neighbours": {"Ni": "4 Cu at 2.65 Å, 4 Sn at 2.65 Å and 6 Pd at 3.06 Å", "Pd": "4 Cu at 2.65 Å, 4 Sn at 2.65 Å and 6 Ni at 3.06 Å", "Cu": "4 Ni at 2.65 Å, 4 Pd at 2.65 Å and 6 Sn at 3.06 Å", "Sn": "4 Ni at 2.65 Å, 4 Pd at 2.65 Å and 6 Cu at 3.06 Å"}, "lowest_mixture_of_other_formulas": [{"formula": "Pd2Sn", "space_group": "Pnma", "share_of_atoms": 0.375, "formation_energy_eV_per_atom": -0.528, "structure_is_from": "the Materials Project"}, {"formula": "Ni3Sn2", "space_group": "Pnma", "share_of_atoms": 0.312, "formation_energy_eV_per_atom": -0.215, "structure_is_from": "the Materials Project"}, {"formula": "Cu", "share_of_atoms": 0.25}, {"formula": "Ni", "share_of_atoms": 0.062}], "energy_above_that_mixture_meV_per_atom": 69}, "structure": {"cell": {"a": 6.111}, "sites": [["Ni", "4a", 0, 0, 0], ["Pd", "4b", 0.5, 0.5, 0.5], ["Cu", "4c", 0.25, 0.25, 0.25], ["Sn", "4d", 0.75, 0.75, 0.75]], "relaxed_in": "r²SCAN", "before_relaxation": {"source": "a calculated one from the Alexandria database", "space_group": "F-43m", "cell": {"a": 6.183}, "sites": [["Ni", "4a", 0, 0, 0], ["Pd", "4b", 0.5, 0.5, 0.5], ["Cu", "4c", 0.25, 0.25, 0.25], ["Sn", "4d", 0.75, 0.75, 0.75]]}}, "notes_on_the_results": {"notes": ["The formation energy is relative to ferromagnetic fcc Ni, fcc Pd (ferromagnetic in r²SCAN, unlike the real metal; the moments lower that metal by about 10 meV per Pd atom), fcc Cu and grey Sn.", "No lower state came from starting with parallel or opposed spins."]}, "run_times": {"relaxation_and_ground_state": ["The learned potential PET-OMat, first guess at the structure, which DFT may not use (4 atoms): 8 s on 4 vCPUs (Intel Xeon).", "r²SCAN single point, 7 runs: from 7 s (4 atoms, 8×8×8 k-mesh, light settings) to 33 s (8 atoms, 256 k-points, spin-polarised, light settings) on 4 vCPUs (Intel Xeon), summing to 2.0 min.", "r²SCAN relaxation, 2 runs (4 atoms): 17 s (9×9×9 k-mesh, 5 steps) and 24 s (15×15×15 k-mesh, 4 steps) on 4 vCPUs (Intel Xeon).", "r²SCAN single point with band energies (4 atoms, 9×9×9 k-mesh, bands at 132 k-points): 16 s on 4 vCPUs (Intel Xeon).", "r²SCAN single point with density of states (4 atoms, 13×13×13 k-mesh): 17 s on 4 vCPUs (Intel Xeon).", "r²SCAN+SOC single point with density of states (4 atoms, 13×13×13 k-mesh): 13 s on 16 vCPUs (Intel Xeon).", "Together these used 17 vCPU-minutes."]}}